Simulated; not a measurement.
{"formula": "Fe2Ni3", "space_group": "C2/m", "property": "optical response and colour of a metal", "method": {"name": "r²SCAN", "program": "dft", "known_error": "In our tests on 21 metals, its reflectance near 633 nm missed the measured one by 4 percentage points in the median, but by 19 to 28 in copper, TiN and AuAl₂, and in an earlier test by 38 in VN."}, "notes": ["The spectrum is that of independent particles, without local fields or spin–orbit coupling. The free electrons' damping isn't calculated, but taken as 0.1 eV. The transitions between bands are smeared by 0.1 eV, and their lifetimes, which would smooth peaks and dips, are left out.", "A reflectance is a flat surface's at normal incidence, and the colour is that of its mirror reflection in daylight. They and ε are means over polarisations. The film is free-standing and has that mean ε, and the sunlight is AM1.5G. The sphere is far smaller than the wavelength, and a value for a range is a mean over photon energy.", "These are the figures of the magnetic order that is given, and can change much with that order. The plasma energy and colour can be far off if the moments are false.", "The lowest plasmon is taken as the first energy at which ε₁ rises through zero with an ε₂ under 2, or under 5 if that zero is sharp. The strongest peak of energy loss can lie far higher. Over 8 eV ε₁ often grazes zero, so the plasmon can be many eV wide, and another zero could have counted. Its energy hasn't been tested against measurement.", "The remaining notes are on the crystal's structure and ground state.", "r²SCAN puts the magnetic metals Cr, Fe and Co too low in energy beside many of their compounds, so one that has been made can seem unstable, most of all where that element is among its competing phases.", "r²SCAN can give a metal moments that are too large, or that the real one lacks, and can choose the wrong order."], "structure": {"cell": {"a": 7.859, "b": 3.513, "c": 5.565, "beta": 133.83}, "sites": [["Fe", "4i", 0.4081, 0, 0.2034], ["Ni", "2a", 0, 0, 0], ["Ni", "4i", 0.1996, 0, 0.6023]], "relaxed_in": "r²SCAN", "starting_structure": "a calculated one from the Alexandria database"}, "values": {"unscreened_plasma_energy_of_free_electrons_eV": 6.36, "least_unscreened_plasma_energy_over_polarisations_eV": 6.21, "polarisation_of_plasmon_and_onset": "none, as they are those of the mean ε", "lowest_plasmon_eV": 11.79, "interband_onset_eV": null, "reflectance_percent": {"450 nm": 61, "550 nm": 64, "633 nm": 64, "650 nm": 63}, "permittivity_at_633_nm": {"ε1": -5.6, "ε2": 29}, "interband_ε2": {"0.5 eV": 42, "0.75 eV": 29, "1 eV": 29, "1.25 eV": 23, "1.5 eV": 28, "2 eV": 28, "3 eV": 16, "5 eV": 5.2}, "plasmonic_quality_−ε1/ε2_at_633_nm": 0.19, "colour_CIELAB": {"L*": 84, "a*": 0, "b*": 2, "C*": 2}, "sunlight_absorbed_by_an_opaque_piece_percent": 33, "daylight_through_a_10_nm_film_percent": 17, "width_of_hyperbolic_range_eV": 0.0, "absorption_of_a_small_sphere_in_water_um2_per_um3": {"400 to 700 nm": 13, "700 to 1350 nm": 4.6}, "mean_interband_ε2_from_800_to_2500_nm": 28}, "ground_state": {"method": "r²SCAN", "program": "dft", "energy_above_hull_meV_per_atom": 41, "magnetic_order": "ferromagnetic"}, "notes_on_the_results": {"notes": ["The free electrons' plasma energy is 6.36 eV (6.4 at 54° from c, 6.4 along b and 6.2 at 11° from a). The mean ε₁ first rises through zero at 6.76 eV, but with an ε₂ of 3.6 that is too damped to count as a plasmon. With such a loss a zero counts only if its width is under a fifth of its energy, and this one's width is 2.00 eV. The lowest zero that is sharp, or has little loss, is the plasmon at 11.79 eV.", "Up to 8 eV, the mean ε₂ of the transitions between bands has local peaks of 28 at 1.7 eV and 5.6 at 7.2 eV. It is already over 1 at 0.3 eV, the lowest energy that is looked at, so no onset is given. A clear window, in which it stays under 1 just above the plasmon, is looked for only where the plasmon lies under 5 eV.", "At 633 nm, by axis, ε is −8.6 + 22i nearly perpendicular to the ab plane, −8.4 + 30i along b and 0.27 + 34i at 5° from a. Depending on the polarisation, the reflectance runs from 62 to 65%, a contrast of 3 points.", "The absorption of a small sphere of it in water has no strong, clear peak between 0.5 and 5 eV, but rises to 102 μm² per μm³ by 5 eV. The sphere's plasmon needs ε₁ near −3.5 and a small ε₂.", "From 1.36 eV to 1.96 eV, ε₁ is negative for one polarisation and positive for another. But to count as hyperbolic it has to be larger in size than ε₂ in both, and no such range is 0.05 eV wide. Within that stretch it comes nearest at 1.52 eV, where ε is −11 + 28i at 54° from c and 3.6 + 28i at 10° from a."]}, "run_times": {"this_property": ["r²SCAN single point with independent-particle optics (5 atoms, 1,620 k-points, 44 empty bands, spin-polarised): 14 min on 16 vCPUs (AMD EPYC)."]}}